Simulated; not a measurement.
{"formula": "Zn0.75Mg0.25GeO3", "space_group": "R-3", "property": "random alloy", "of": {"alloy": "Zn1-xMgxGeO3", "x": 0.25}, "method": {"name": "r²SCAN on a special quasirandom cell of 120 atoms, at 0 K and without the entropy of mixing; the gap is HSE06's without spin–orbit coupling, self-consistent on one k-point, plus what a dense mesh adds in the end members, and with degenerate band edges averaged", "program": "The DFT code, and icet 4.0 for the arrangement", "known_error": "In our tests on crystals other than halides to which it gave 4 to 6 eV, HSE06 missed 14 measured band gaps by 0.4 eV on average, nearly always too narrow, and 28 edges of absorption by as much, either way; in 15 alloys, mostly of tetrahedral semiconductors, its bowing was 0.2 eV off on average."}, "notes": ["In our tests two codes' mixing energies differed by up to 1.3 meV per atom, which here would be 0.03 eV in the interaction parameter.", "The distances are means over each shared site's 6 nearest atoms.", "The formation energy is relative to hcp Zn, hcp Mg, diamond Ge and O₂ molecules.", "Coordinates of k are in the reciprocal axes of the conventional cell."], "structure": {"cell": {"a": 4.96, "c": 13.835}, "sites": [[{"Zn": 0.75, "Mg": 0.25}, "6c", 0, 0, 0.1349], ["Ge", "6c", 0, 0, 0.3443], ["O", "18f", 0.0156, 0.3764, 0.9235]], "relaxed_in": "r²SCAN", "starting_structure": "one between the relaxed ZnGeO3 and MgGeO3, both begun in the structure of ZnGeO3, which is a calculated one from the Materials Project"}, "values": {"band_gap_eV": 4.7, "band_gap_with_spin_orbit_eV": 4.7, "gap_type": "indirect", "valence_top_at": "near k = (0.3, −0.13, 0.26)", "conduction_bottom_at": "Γ", "least_direct_gap_eV": 4.96, "bowing_at_this_x_eV": 0.54, "end_members_gaps_in_this_structure_eV": {"ZnGeO3": 4.42, "MgGeO3": 5.94}, "mixing_energy_meV_per_atom": -0.8, "interaction_parameter_eV_per_shared_site": -0.021, "formation_energy_eV_per_atom": -1.904, "density_g_per_cm3": 5.94, "volume_Å3_per_atom": 9.82, "volume_above_vegards_law_percent": 0.0, "mean_nearest_neighbour_distances_Å": {"Zn–O": 2.14, "Mg–O": 2.11}}, "ground_state": {"method": "r²SCAN", "program": "dft", "energy_above_hull_meV_per_atom": 16}, "notes_on_the_results": {"notes": ["Among measured and predicted phases the hull is of Zn2GeO4 (P4_122), MgZnGeO4 (P4_122) and GeO2 (P4_2/mnm), and lies 17 meV per atom below the end members in this structure, from which the mixing energy is taken.", "The structure is the supercell's average, in ZnGeO3's symmetry, and the atoms lie up to 0.10 Å from its sites. A learned potential took the relaxation's first steps, and DFT finished it.", "The Zn₂GeO₄ on the hull lies 8 meV per atom below a measured form, which is in space group R-3 (COD 9014631)."]}, "run_times": {"this_property": ["r²SCAN single point, 2 runs (10 atoms): 12 s (98 k-points, spin-polarised) and 21 s (432 k-points) on 4 vCPUs (AMD EPYC).", "r²SCAN relaxation (10 atoms, 98 k-points, 6 steps): 7 s on 4 vCPUs (Intel Xeon 6975P-C).", "r²SCAN single point with band energies, 3 runs (10 atoms, 98 k-points): from 5 s (bands at 22 k-points) to 12 s (bands at 139 k-points) on 4 vCPUs (AMD EPYC), summing to 23 s.", "The learned potential PET-MAD, first guess at the structure, which DFT may not use (10 atoms): 19 s on 4 vCPUs (AMD EPYC).", "r²SCAN single point, 4 runs (10 atoms): from 5 s (96 k-points) to 6 s (432 k-points) on 4 vCPUs (AMD EPYC), summing to 22 s.", "r²SCAN relaxation (10 atoms, 100 k-points, 4 steps): 6 s on 4 vCPUs (AMD EPYC).", "r²SCAN relaxation (120 atoms, 2×2×2 k-mesh, 4 steps): 54 s on 16 vCPUs (AMD EPYC).", "r²SCAN single point with band energies, 4 runs (10 atoms): from 3 s (12 k-points, bands at 4 k-points) to 11 s (100 k-points, bands at 139 k-points) on 4 vCPUs (AMD EPYC), summing to 22 s.", "r²SCAN single point with band energies (120 atoms, 1 k-point, bands at 10 k-points): 40 s on 16 vCPUs (AMD EPYC).", "The learned potential PET-MAD, relaxations of the shaken end members, with the choice of their supercell (120 atoms): 38 s on 4 vCPUs (Intel Xeon).", "HSE06 single point with band energies, 4 runs (10 atoms, bands at 4 k-points): from 12 s to 16 s (both of those: 4×4×4 k-mesh) on 16 vCPUs (AMD EPYC), summing to 55 s.", "icet and the learned potential PET-MAD, search for a special quasirandom structure, and its relaxation to start DFT from (120 atoms): 33 s on 4 vCPUs (Intel Xeon).", "r²SCAN+SOC single point with band energies, 2 runs (10 atoms, 12 k-points, bands at 4 k-points): 6 s each on 4 vCPUs (AMD EPYC).", "HSE06 single point with unfolded bands (120 atoms, 1 k-point, bands at 4 k-points): 24 min on 16 vCPUs (AMD EPYC).", "Together these used 7.4 vCPU-hours.", "Its runs, timed or not, include those on its pure end members."]}}